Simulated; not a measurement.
{"conductor": "IrAl (CsCl type)", "grain_boundary": "asymmetric 40.5° boundary (5 -14 3)/(-5 -13 6) (Σ23)", "series": ["Asymmetric high-angle grain boundaries in IrAl (CsCl type)", "The asymmetric 40.5° boundary (5 -14 3)/(-5 -13 6) (Σ23) in cubic conductors"], "method_of_the_energies": "Plane-wave PAW DFT in our DFT code, at 0 K, without vibrations or spin–orbit coupling. The periodic cell has 332 atoms, and two boundaries about 17 Å apart, which an inversion makes alike. r²SCAN relaxed its atoms (to 0.015 eV/Å, on a coarser mesh, and without the program's test for saddles) and its third vector. The energies are single points on a mesh of 16 k-points in the whole zone, in a single layer along the normal, with a Gaussian smearing of 0.15 eV extrapolated to none, and with the search for lower electronic states on. Those in PBEsol and RPBE are on r²SCAN's structures, scaled evenly to each method's own bulk volume. The plane waves fade out smoothly around 570 eV in r²SCAN, 450 eV in PBEsol and 450 eV in RPBE. The boundary's energy is the excess over the perfect crystal, on the same k-points in the plane, so that much of their error cancels.", "method_of_the_resistance": "Landauer transmission at zero bias between two semi-infinite perfect crystals, from plane-wave PAW DFT in our DFT code, in r²SCAN, PBEsol, LAK (the meta-GGA of Lebeda, Aschebrock and Kümmel) and PBEsol+SOC (with spin–orbit coupling), all on one structure. The junction's potential comes from a slab of 470 atoms, with about 15 Å or more of each crystal, k-points that span 38 Å or more, a Gaussian smearing of 0.1 eV and no search for lower electronic states. Each crystal's potential comes from a bulk run of its own. The plane waves fade out smoothly around 570 eV in r²SCAN, 330 eV in PBEsol, 570 eV in LAK and 330 eV in PBEsol+SOC. The conductance per area, G, is averaged over the electrons' energies at 300 K, with the atoms at rest, and is summed over 42 inequivalent k-points in r²SCAN, on a fixed mesh of 10×8. With G₁ and G₂ the perfect crystals' ballistic conductances, the specific resistance is 1/G − (1/G₁ + 1/G₂)/2, a formula that takes the arriving electrons' directions to be randomised. 1 fΩ m² is 10⁻¹⁵ Ω m². The junction is one boundary of the periodic cell, cut midway to the next on each side, and not relaxed again. The program's second, refined self-consistent run was left out.", "structure_found_by": "Learned potentials only proposed the structures. 4 independent searches, and one more from their best, made 11,481 trials on the learned NEP89 and PET-MAD-XS, many with annealing, that varied the grains' slide and the boundary's number of atoms, and exchanged unlike atoms, at the crystal's own composition. The learned PET-MAD ranked the best, and another learned potential annealed the lowest again. r²SCAN relaxed 11 candidates, and this is the lowest that ended soundly, as the relaxation's mesh ranked them. No larger repeat was tried, and the search kept the boundary to a layer about 10 Å thick.", "tests": "These tests began from our usual meshes, which have a single layer of k-points along the normal. We tested one randomly drawn high-angle boundary in each of nine conductors, in r²SCAN. Grains about 1.7 times as thick changed the energy by at most 3%. Outside MoSi2, they changed the resistance by 4% in Cu and by under 2% in the rest. In six, 18 Å of each crystal in place of 11, and a finer sum over k-points, each changed the resistance by under 1%. MoSi2's changed by 7% with a longer slab and by 2% with a finer sum. Searches twice as long, from other seeds, changed the energy by at most 1.9% for eight boundaries in elemental metals and eight in compounds, but two of their resistances by 5 and 9%. For one boundary each in CoAl, RhAl, IrAl, NiSi and NiSi2, 22 Å of each crystal in place of 15 changed the resistance by at most 0.4%, though a crystal's potential had strayed by up to 0.5 eV. On 15 ordered grain boundaries in 11 conductors, 25 Å of each crystal in the slab changed the resistance by at most 0.5%. As a second code, SIESTA with TBtrans repeated 21 of our smaller general boundaries and faults in PBEsol, on the same structures and by the same formula. Of those, 9 had guests, and all were drawn at random. Our DFT code's whole resistance differed from SIESTA's by a median 0.9%, and by at most 19%.", "lab_check": "We found no usable measurement of the resistance of a boundary or fault in such a compound. On elemental metals' clean boundaries this method missed its lab check, as in earlier studies, since real polycrystals resisted up to several times as much. These energies haven't been compared with measurements.", "geometry": {"chosen": "At random, from the boundaries with unlike planes on the two sides that fit a small periodic cell, are turned by over 15° and lie over 10° from a symmetric one, leaving out those near Σ3 to Σ11. It stands for a general boundary, but isn't a draw from a real film's.", "lower grain": {"plane": "(5 -14 3)", "along_x": "[-1 -1 -3]"}, "upper grain": {"plane": "(-5 -13 6)", "along_x": "[-1 -1 -3]"}, "disorientation_deg": 40.5, "that_smallest_equivalent_rotation's_axis_from_the_boundary's_normal_deg": 90, "sigma": 23, "largest_strain_of_either_grain_in_the_plane_percent": 0.0, "r²SCAN_lattice_constants_A": [2.994, 2.994, 2.994]}, "doubts": ["Some of these results are doubtful; see the notes after them."], "energy_J_m2": {"r²SCAN": 1.55, "PBEsol": 1.51, "RPBE": 1.3}, "resistance": {"r²SCAN": {"specific_resistance_fOhm_m2": 7.69, "conductance_per_fOhm_m2": 0.09194, "perfect_crystal's_ballistic_conductance_per_fOhm_m2": {"lower grain": 0.312, "upper grain": 0.315}, "percent_of_channels_reflected": {"lower grain": 70.5, "upper grain": 70.8}, "percent_that_must_reflect_for_want_of_a_channel_at_the_same_wavevector_of_this_cell": {"lower grain": 7.0, "upper grain": 8.0}, "change_in_the_resistance_on_every_other_k_point_percent": -4.9}, "PBEsol": {"specific_resistance_fOhm_m2": 7.04, "conductance_per_fOhm_m2": 0.09894, "perfect_crystal's_ballistic_conductance_per_fOhm_m2": {"lower grain": 0.324, "upper grain": 0.328}, "percent_of_channels_reflected": {"lower grain": 69.5, "upper grain": 69.9}, "percent_that_must_reflect_for_want_of_a_channel_at_the_same_wavevector_of_this_cell": {"lower grain": 7.0, "upper grain": 8.0}, "change_in_the_resistance_on_every_other_k_point_percent": -5.0}, "LAK": {"specific_resistance_fOhm_m2": 9.47, "conductance_per_fOhm_m2": 0.07703, "perfect_crystal's_ballistic_conductance_per_fOhm_m2": {"lower grain": 0.286, "upper grain": 0.284}, "percent_of_channels_reflected": {"lower grain": 73.0, "upper grain": 72.8}, "percent_that_must_reflect_for_want_of_a_channel_at_the_same_wavevector_of_this_cell": {"lower grain": 8.0, "upper grain": 7.0}, "change_in_the_resistance_on_every_other_k_point_percent": -4.2}, "PBEsol+SOC": {"specific_resistance_fOhm_m2": 8.01, "conductance_per_fOhm_m2": 0.08884, "perfect_crystal's_ballistic_conductance_per_fOhm_m2": 0.308, "percent_of_channels_reflected": 71.2, "percent_that_must_reflect_for_want_of_a_channel_at_the_same_wavevector_of_this_cell": 7.0, "change_in_the_resistance_on_every_other_k_point_percent": -0.6}}, "its_range_across_methods_as_percent_of_their_mean": 30.1, "resistivity_that_one_such_boundary_across_a_line_every_10_nm_would_add_uOhm_cm": {"r²SCAN": 76.9, "PBEsol": 70.4, "LAK": 94.7, "PBEsol+SOC": 80.1}, "resistance_over_that_of_a_wall_that_scatters_every_electron_at_random": {"r²SCAN": 2.4, "PBEsol": 2.3, "LAK": 2.7, "PBEsol+SOC": 2.5}, "copper_by_the_same_methods": {"of": "the same boundary", "specific_resistance_fOhm_m2": {"r²SCAN": 0.198, "PBEsol": 0.197, "LAK": 0.201}, "this_one's_over_that": {"r²SCAN": 39, "PBEsol": 36, "LAK": 47}}, "another_form_of_this_boundary": {"about": "In r²SCAN, the highest form on which one of the searches ended, as the relaxation's mesh ranked them.", "energy_J_m2": 1.57, "specific_resistance_fOhm_m2": 6.78}, "the_boundary": {"about": "In r²SCAN, against the perfect crystal with as many atoms. An atom is disturbed if its dozen or so nearest neighbours lie, as a root mean square, over 0.26 Å from their places on either side, where one of the wrong element counts as missing.", "repeat's_area_A2": 135.9, "excess_volume_A3_per_A2": 0.53, "disturbed_atoms_per_nm2": 41.9, "thickness_of_their_layer_A": 8.1, "change_in_pairs_within_2.79_A_per_nm2": {"Al–Al": 6.6, "Al–Ir": -37.5, "Ir–Ir": 3.7}, "shortest_distances_A": {"Al–Al": {"here": 2.57, "in_the_bulk": 2.99}, "Al–Ir": {"here": 2.38, "in_the_bulk": 2.59}, "Ir–Ir": {"here": 2.58, "in_the_bulk": 2.99}}, "roomiest_hole's_distance_to_its_atoms_A": {"here": 2.22, "in_the_bulk": 1.67}}, "structure": {"repeat_in_the_plane_A": [[9.9287, 0.0, 0.0], [0.9026, 13.6887, 0.0]], "lower_crystal": {"fills_the_heights_below_A": 0.0, "vectors_A": [[9.9287, 0.0, 0.0], [0.9026, 13.6887, 0.0], [-4.513, -4.9398, 0.1974]], "atoms_A": [["Ir", 4.513, 1.339, 0.493], ["Al", 2.257, 2.47, -0.099]]}, "atoms_between_A": [["Al", 8.572, 11.222, 0.116], ["Ir", 3.614, 11.219, 0.135], ["Ir", 9.023, 6.281, 0.275], ["Al", 4.066, 6.276, 0.298], ["Ir", 4.511, 1.342, 0.469], ["Al", 9.481, 1.336, 0.486], ["Ir", 0.904, 10.091, 0.699], ["Al", 5.868, 10.087, 0.72], ["Ir", 6.32, 5.143, 0.863], ["Al", 1.366, 5.141, 0.882], ["Al", 6.769, 0.2, 1.084], ["Ir", 1.806, 0.204, 1.084], ["Ir", 8.133, 8.954, 1.286], ["Al", 3.17, 8.952, 1.312], ["Al", 8.582, 4.009, 1.461], ["Ir", 3.622, 4.007, 1.467], ["Ir", 9.943, 12.756, 1.683], ["Al", 4.966, 12.76, 1.711], ["Ir", 5.428, 7.822, 1.876], ["Al", 10.401, 7.825, 1.885], ["Ir", 0.927, 2.871, 2.06], ["Al", 5.878, 2.873, 2.069], ["Ir", 7.233, 11.621, 2.282], ["Al", 2.27, 11.631, 2.32], ["Al", 7.684, 6.686, 2.476], ["Ir", 2.734, 6.682, 2.479], ["Ir", 8.133, 1.742, 2.612], ["Al", 3.179, 1.727, 2.681], ["Ir", 4.529, 10.487, 2.902], ["Al", 9.499, 10.504, 2.916], ["Ir", 9.954, 5.556, 3.01], ["Al", 4.997, 5.543, 3.068], ["Ir", 5.42, 0.619, 3.211], ["Al", 0.473, 0.604, 3.304], ["Ir", 1.835, 9.368, 3.464], ["Al", 6.799, 9.357, 3.5], ["Ir", 7.239, 4.422, 3.593], ["Al", 2.306, 4.4, 3.659], ["Al", 8.615, 13.163, 3.855], ["Ir", 3.625, 13.16, 3.869], ["Ir", 9.068, 8.225, 4.031], ["Al", 4.117, 8.219, 4.098], ["Al", 9.506, 3.266, 4.204], ["Ir", 4.544, 3.267, 4.239], ["Ir", 0.94, 12.033, 4.492], ["Al", 5.876, 11.999, 4.495], ["Ir", 6.35, 7.094, 4.614], ["Al", 1.384, 7.095, 4.665], ["Ir", 1.857, 2.138, 4.835], ["Al", 6.79, 2.124, 4.862], ["Ir", 8.157, 10.886, 5.046], ["Al", 3.166, 10.902, 5.176], ["Al", 8.636, 5.977, 5.215], ["Ir", 3.678, 5.929, 5.226], ["Ir", 9.045, 1.032, 5.391], ["Al", 4.089, 0.996, 5.534], ["Ir", 5.494, 9.72, 5.689], ["Al", 10.457, 9.755, 5.713], ["Ir", 0.963, 4.795, 5.754], ["Al", 5.912, 4.785, 5.842], ["Ir", 7.221, 13.527, 5.891], ["Ir", 2.787, 8.575, 6.231], ["Al", 2.245, 13.517, 6.24], ["Al", 7.799, 8.597, 6.257], ["Ir", 8.198, 3.717, 6.261], ["Al", 3.215, 3.604, 6.57], ["Ir", 4.571, 12.378, 6.65], ["Al", 9.458, 12.549, 6.658], ["Ir", 10.054, 7.424, 6.875], ["Al", 0.542, 2.576, 6.974], ["Al", 5.071, 7.493, 7.063], ["Ir", 5.535, 2.522, 7.062], ["Ir", 7.304, 6.27, 7.26], ["Al", 2.316, 6.219, 7.293], ["Ir", 1.838, 11.243, 7.424], ["Al", 6.893, 11.351, 7.527], ["Ir", 2.688, 1.384, 7.619], ["Ir", 9.199, 10.196, 7.744], ["Al", 4.129, 10.109, 7.822], ["Ir", 4.557, 5.164, 7.994], ["Al", 9.644, 5.016, 8.01], ["Ir", 8.298, 1.842, 8.095], ["Al", 6.393, 0.348, 8.211], ["Ir", 6.729, 8.95, 8.477], ["Al", 1.792, 8.696, 8.528], ["Al", 6.861, 3.856, 8.849], ["Al", 4.781, 13.042, 8.99], ["Ir", 9.782, 12.76, 9.07], ["Al", 0.459, 1.212, 9.152], ["Ir", 1.767, 3.68, 9.234], ["Al", 9.17, 8.178, 9.42], ["Al", 4.308, 2.851, 9.466], ["Ir", 4.246, 8.154, 9.633], ["Ir", 8.058, 5.921, 9.698], ["Al", 3.012, 5.875, 9.772], ["Al", 2.171, 12.404, 9.958], ["Ir", 0.67, 10.33, 10.009], ["Al", 5.662, 10.395, 10.069], ["Ir", 7.031, 12.527, 10.123], ["Al", 7.617, 1.028, 10.366], ["Ir", 2.635, 1.062, 10.374], ["Ir", 8.934, 3.229, 10.49], ["Al", 0.374, 5.453, 10.635], ["Ir", 5.306, 5.397, 10.692], ["Al", 6.545, 7.651, 10.749], ["Ir", 1.626, 7.655, 10.905], ["Al", 2.984, 9.874, 10.982], ["Ir", 7.923, 9.837, 11.133], ["Ir", 4.329, 12.068, 11.325], ["Al", 9.281, 12.029, 11.349], ["Al", 4.877, 0.623, 11.377], ["Ir", 9.806, 0.542, 11.556], ["Al", 1.25, 2.787, 11.599], ["Ir", 6.157, 2.763, 11.606], ["Al", 7.537, 4.935, 11.886], ["Ir", 2.544, 4.964, 11.962], ["Al", 3.923, 7.175, 12.017], ["Ir", 8.896, 7.184, 12.1], ["Al", 10.22, 9.374, 12.273], ["Ir", 5.231, 9.376, 12.32], ["Al", 6.614, 11.594, 12.483], ["Ir", 1.672, 11.59, 12.51], ["Al", 2.132, 0.122, 12.679], ["Ir", 7.078, 0.101, 12.718], ["Al", 8.427, 2.325, 12.803], ["Ir", 3.471, 2.313, 12.89], ["Al", 4.834, 4.488, 12.985], ["Ir", 9.797, 4.496, 13.076], ["Al", 1.213, 6.718, 13.24], ["Ir", 6.17, 6.716, 13.256], ["Al", 7.531, 8.897, 13.419], ["Ir", 2.575, 8.923, 13.488], ["Al", 3.918, 11.126, 13.666], ["Ir", 8.882, 11.112, 13.698], ["Al", 10.246, 13.317, 13.867], ["Ir", 5.295, 13.329, 13.878], ["Al", 5.732, 1.87, 13.99], ["Ir", 0.759, 1.839, 14.065], ["Al", 2.126, 4.023, 14.259], ["Ir", 7.094, 4.054, 14.263], ["Al", 8.445, 6.255, 14.411], ["Ir", 3.477, 6.24, 14.45], ["Al", 4.824, 8.434, 14.65], ["Ir", 9.798, 8.457, 14.666], ["Al", 1.231, 10.653, 14.836], ["Ir", 6.187, 10.641, 14.858], ["Al", 7.538, 12.858, 15.053], ["Ir", 2.582, 12.86, 15.059], ["Al", 3.039, 1.389, 15.203], ["Ir", 7.988, 1.38, 15.237], ["Al", 9.348, 3.579, 15.419], ["Ir", 4.399, 3.588, 15.433], ["Al", 5.74, 5.785, 15.612], ["Ir", 0.772, 5.781, 15.634], ["Al", 2.134, 7.98, 15.822], ["Ir", 7.093, 7.979, 15.83], ["Al", 8.445, 10.175, 16.042], ["Ir", 3.49, 10.188, 16.047], ["Al", 4.846, 12.391, 16.224], ["Ir", 9.803, 12.385, 16.239], ["Al", 0.323, 0.909, 16.41], ["Ir", 5.296, 0.916, 16.42], ["Al", 6.649, 3.116, 16.612], ["Ir", 1.681, 3.11, 16.618], ["Al", 3.039, 5.313, 16.808], ["Ir", 8.005, 5.321, 16.817]], "upper_crystal": {"fills_the_heights_above_A": 16.915, "vectors_A": [[-9.9287, 0.0, 0.0], [-0.9026, -13.6887, 0.0], [-3.6104, 2.2021, 0.1974]], "atoms_A": [["Ir", 8.002, 5.313, 16.816], ["Al", 5.746, 5.789, 15.632]]}}, "notes_on_the_results": {"doubts": ["In r²SCAN another form, within 0.03 J/m² of this one, resists 12% less.", "In r²SCAN, PBEsol, LAK and PBEsol+SOC: a crystal's potential in the slab strays from its bulk's by over 0.15 eV somewhere, so the slab may be too short."]}, "run_times": ["r²SCAN relaxation of the bulk, in our DFT code (2 atoms): 7 s on 16 vCPUs (AMD EPYC).", "search for the boundary's low forms, on the learned potentials NEP89, PET-MAD-XS and PET-MAD, 5 runs: 7,572 to 8,034 s each on 32 vCPUs (AMD EPYC, Intel Xeon).", "anneals by molecular dynamics, and relaxations with a learned potential, and not DFT, 2 runs (322 to 332 atoms): 345 to 490 s each on one shared H100.", "r²SCAN relaxation of a form of the boundary, in our DFT code, 11 runs (322 to 332 atoms): 23 to 36 s each on one H100.", "r²SCAN single points of the grains' perfect crystals, in our DFT code, 2 runs (2 atoms): 12 to 54 s each on 16 vCPUs (AMD EPYC, Intel Xeon 6975P-C).", "r²SCAN single point of the bicrystal, in our DFT code, 2 runs (332 atoms): 146 to 154 s each on one H100.", "PBEsol relaxation of the bulk, in our DFT code (2 atoms): 7 s on one H200.", "PBEsol single point of the bicrystal, in our DFT code (332 atoms): 3,662 s on 32 vCPUs (AMD EPYC 9755).", "PBEsol single points of the grains' perfect crystals, in our DFT code (2 atoms): 42 s on 16 vCPUs (Intel Xeon 6975P-C).", "RPBE relaxation of the bulk, in our DFT code (2 atoms): 13 s on one H200.", "RPBE single point of the bicrystal, in our DFT code, in which at least one calculation stopped for want of memory: 2,200 s on 32 vCPUs (AMD EPYC 9755).", "RPBE single point of the bicrystal, in our DFT code (332 atoms): 92 s on one H100.", "RPBE single points of the grains' perfect crystals, in our DFT code (2 atoms): 71 s on 16 vCPUs (Intel Xeon).", "r²SCAN transmission in our DFT code, 2 runs (470 atoms): 767 to 806 s each on one H100.", "PBEsol transmission in our DFT code (470 atoms): 266 s on one H100.", "LAK transmission in our DFT code (470 atoms): 762 s on one H100.", "PBEsol+SOC transmission in our DFT code (470 atoms): 2,719 s on one H100."]}